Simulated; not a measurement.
{"formula": "InAl5", "space_group": "C2/m", "property": "optical response and colour of a metal", "method": {"name": "r²SCAN", "program": "dft", "known_error": "In our tests on 21 metals, its reflectance near 633 nm missed the measured one by 4 percentage points in the median, but by 19 to 28 in copper, TiN and AuAl₂, and in an earlier test by 38 in VN."}, "notes": ["The spectrum is that of independent particles, without local fields or spin–orbit coupling. The free electrons' damping isn't calculated, but taken as 0.1 eV. The transitions between bands are smeared by 0.1 eV, and their lifetimes, which would smooth peaks and dips, are left out.", "A reflectance is a flat surface's at normal incidence, and the colour is that of its mirror reflection in daylight. They and ε are means over polarisations. The film is free-standing and has that mean ε, and the sunlight is AM1.5G. The sphere is far smaller than the wavelength, and a value for a range is a mean over photon energy.", "The lowest plasmon is taken as the first energy at which ε₁ rises through zero with an ε₂ under 2, or under 5 if that zero is sharp. The strongest peak of energy loss can lie far higher. Over 8 eV ε₁ often grazes zero, so the plasmon can be many eV wide, and another zero could have counted. Its energy hasn't been tested against measurement."], "structure": {"cell": {"a": 9.448, "b": 2.909, "c": 8.383, "beta": 112.95}, "sites": [["In", "2a", 0, 0, 0], ["Al", "2c", 0, 0, 0.5], ["Al", "4i", 0.3293, 0, 0.6512], ["Al", "4i", 0.3365, 0, 0.1898]], "relaxed_in": "r²SCAN", "starting_structure": "a calculated one from the Alexandria database"}, "values": {"unscreened_plasma_energy_of_free_electrons_eV": 10.61, "least_unscreened_plasma_energy_over_polarisations_eV": 10.41, "polarisation_of_plasmon_and_onset": "none, as they are those of the mean ε", "lowest_plasmon_eV": 14.34, "interband_onset_eV": null, "reflectance_percent": {"450 nm": 92, "550 nm": 91, "633 nm": 91, "650 nm": 91}, "permittivity_at_633_nm": {"ε1": -55, "ε2": 22}, "interband_ε2": {"0.5 eV": 222, "0.75 eV": 92, "1 eV": 46, "1.25 eV": 50, "1.5 eV": 47, "2 eV": 20, "3 eV": 5.3, "5 eV": 1.0}, "plasmonic_quality_−ε1/ε2_at_633_nm": 2.5, "colour_CIELAB": {"L*": 96, "a*": 0, "b*": 0, "C*": 1}, "sunlight_absorbed_by_an_opaque_piece_percent": 8, "daylight_through_a_10_nm_film_percent": 8, "width_of_hyperbolic_range_eV": 0.0, "absorption_of_a_small_sphere_in_water_um2_per_um3": {"400 to 700 nm": 2.3, "700 to 1350 nm": 0.74}, "mean_interband_ε2_from_800_to_2500_nm": 77}, "ground_state": {"method": "r²SCAN", "program": "dft", "energy_above_hull_meV_per_atom": 115, "magnetic_order": "none"}, "notes_on_the_results": {"notes": ["The free electrons' plasma energy is 10.61 eV (10.8 at 40° from c, 10.6 along b and 10.4 at 17° from a). With the transitions between bands, the lowest plasmon lies at 14.34 eV, where the mean ε₁ rises through zero and ε₂, with the free electrons' part, is 0.04.", "The mean ε₂ of the transitions between bands is already over 1 at 0.3 eV, the lowest energy that is looked at, so no onset is given. A clear window, in which it stays under 1 just above the plasmon, is looked for only where the plasmon lies under 5 eV.", "At 633 nm, depending on the polarisation, the reflectance runs from 90 to 93%, a contrast of 3 points.", "The absorption of a small sphere of it in water has no strong, clear peak between 0.5 and 5 eV, but rises to 22 μm² per μm³ by 5 eV. The sphere's plasmon needs ε₁ near −3.5 and a small ε₂."]}, "run_times": {"this_property": ["r²SCAN single point with independent-particle optics (6 atoms, 675 k-points, 49 bands, k·p interpolation between the k-points): 2.3 min on 4 vCPUs (Intel Xeon)."]}}